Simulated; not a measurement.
{"formula": "Ba2BN2Br", "space_group": "R-3m", "property": "refractive index and optical absorption", "method": {"name": "r²SCAN+rVV10 by independent particles, moved to HSE06's gap, without excitons, local fields, phonons or spin–orbit coupling", "program": "dft", "known_error": "In our tests on 54 crystals with direct gaps over 1.2 eV, it missed the refractive index measured below the gap by 3% on average, while Abbe numbers were about a quarter too high, and absorption near the edge was often only half the measured."}, "notes": ["The onsets share the error of HSE06's gap. In our tests on 150 semiconductors to which it gave 1 to 4 eV, HSE06 missed the measured gap by 0.3 eV on average, and was up to about 1 eV too narrow in ionic ones.", "The remaining notes are on the crystal's structure and ground state.", "The gap in r²SCAN+rVV10 is typically 20 to 30% too narrow, by our tests."], "values": {"refractive_index_at_long_wavelengths": 1.89, "electronic_permittivity": 3.58, "refractive_index_at_589_nm": 1.94, "refractive_index_at_589_nm_by_polarisation": {"across c": 1.91, "along c": 2.0}, "birefringence_at_long_wavelengths": 0.076, "birefringence_at_589_nm": 0.087, "abbe_number": 26, "onset_of_direct_absorption_at_1_per_μm_eV": 4.58, "onset_above_band_gap_eV": 1.24, "onset_of_direct_absorption_at_10_per_μm_eV": 4.74, "direct_absorption_at_589_nm_per_μm": 0, "efficiency_of_an_ideal_solar_cell_0.5_μm_thick_by_direct_absorption_percent": 0.0}, "structure": {"cell": {"a": 4.372, "c": 27.261}, "sites": [["Ba", "6c", 0, 0, 0.2529], ["B", "3a", 0, 0, 0], ["N", "6c", 0, 0, 0.0492], ["Br", "3b", 0, 0, 0.5]], "relaxed_in": "r²SCAN+rVV10", "starting_structure": "a calculated one, made by putting other elements into a structure from the Materials Project or the Crystallography Open Database and relaxing it with the learned potential PET-OMat"}, "ground_state": {"method": "r²SCAN+rVV10", "program": "dft", "energy_above_hull_meV_per_atom": 0, "magnetic_order": "none"}, "notes_on_the_results": {"notes": ["Every transition is moved up by 0.80 eV, which makes the least direct gap 4.06 eV, as in HSE06. The band gap in HSE06 is 3.34 eV, and without phonons nothing is absorbed between the two.", "The transition across r²SCAN+rVV10's least direct gap, at Γ, is forbidden or nearly so: its Kane energy 2|p|²/m is under 0.01 eV. The first transition at that point whose mean Kane energy is 1 eV or more lies 1.64 eV higher.", "Direct absorption that is under 1 per μm, but can still matter in a thick piece, begins at the least direct gap of 4.06 eV.", "The polarisations' onsets lie close together: their spread, from where one reaches 1 per μm to where all do, is 0.03 eV.", "Up to 11 eV, the mean ε₂, smoothed by 0.1 eV, has peaks of 2.8 at 5.0 eV and 5.5 at 9.1 eV."]}, "run_times": {"this_property": ["HSE06 single point with band energies (6 atoms, 64 k-points, bands at 2 k-points): 8 s on 16 vCPUs (AMD EPYC).", "r²SCAN+rVV10 single point with independent-particle optics (6 atoms, 121 k-points, 59 bands, k·p interpolation between the k-points): 14 s on 4 vCPUs (Intel Xeon).", "r²SCAN+rVV10 single point with independent-particle optics (6 atoms, 121 k-points, 1 k-point for the optics, 23 empty bands): 9 s on 4 vCPUs (Intel Xeon).", "Together these used 3.7 vCPU-minutes."]}}